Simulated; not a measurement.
{"film": "amorphous InGaZnO₄ of low density (4.75 g/cm³)", "defect": "one H in an oxygen vacancy", "method": "Plane-wave PAW DFT in VASP 6.6.1, with the potentials In_d, Ga_d_GW, Zn, O and H, at 450 eV, in a periodic amorphous cell of about 72 metal atoms, made self-consistent at the one k-point (¼, ¼, ¼). Each run begins with a rough one in PBEsol, which in a charged cell gives a BRMIX warning, as it starts from neutral atoms. Every run is a single point at a structure that r²SCAN relaxed in our DFT code, in a cell that a learned potential had quenched. A defect's structure is a minimum from a search about one site. It needn't be the lowest there, nor its charge the stable one. The cell has one defect for about 100 O, and a uniform background cancels any charge. Its O are matched to the perfect film's by the least movement, which also names any vacant site, and a distance from the defect is from the nearest of that site and its H. r²SCAN and LAK are meta-GGAs, and HSE06 is a screened hybrid. A shift is a core electron's binding energy, as XPS sees it, less its element's mean in the perfect cell. An initial-state shift has no hole, and is that of the depth of r²SCAN's 1s level, for the metals too. A shift with the hole comes from the cost in total energy of taking an electron from one atom's O 1s, In 3d, Ga 2p or Zn 2p shell and out of the cell, while the valence electrons relax, without spin, and the atoms and the other core electrons are held. That cost less the 1s level's depth is set against its mean over eight O, or two atoms of that metal, drawn at random from the perfect cell, and the difference is added to the initial-state shift. A defect's cell is aligned with the perfect one on the levels of the half of the atoms that lie furthest from the defect. The atoms described are any hydroxyl's O, the nearest metal to any H on metal and, where electrons are trapped, the nearby metal or pair of metals whose spheres gain most s electrons in r²SCAN. Beside an H, those must also match the metals that hold the electrons in our DFT code. If that leaves no O or no metal, the most changed one is added, which is that within 4 Å whose 1s level the defect moves most, up or down. In, Ga and Zn count as bonded to O within 2.65, 2.35 and 2.5 Å, and to H within 2.45, 2.2 and 2.25, and H to O within 1.3.", "film's_making": "The film is modelled by 8 cubic, periodic and stoichiometric cells of 168 atoms, with no surface and no hydrogen of their own. A learned potential cooled each from a melt, at 10 K/ps from 1,900 to 700 K, in a swollen box that it then released, which left it less dense, with wider voids. r²SCAN relaxed the cells to zero pressure, though a cube keeps a shear stress of about 1 GPa, and aged them: it put a vacancy (neutral, and +2) or a proton at each O, or a hydride beside each metal atom, relaxed, undid that and relaxed again, and kept any form that was over 0.04 eV lower with no O–O or metal–metal bond. A wider search can still find lower ones. A sputtered or ALD film isn't made so, and its structure may differ.", "known_errors": "An initial-state shift can have the wrong sign beside a defect: in our first 450 or so defects, r²SCAN's hole added 0.4 to 1.0 eV at a hydroxyl, and took 0.3 to 1.0 eV from a metal with trapped electrons, 0.2 ± 0.1 from a hydride's metal and 0.1 ± 0.2 from an O beside a vacancy. Beside a charged defect that was alone, with no free carriers, the shifts would be roughly 0.2 eV higher for each positive charge and lower for each negative one, which can be 100% of them, and that isn't added. The few drawn atoms leave the zero of the shifts with a hole unsure by about 0.04 eV, or 8% of a shift of 0.5 eV. In five defects' cells, a cutoff of 600 eV or four k-points moved r²SCAN's shifts by at most 0.01 eV, or 2% of their mean size. Between gases, such shifts were within about 5% of those of PySCF with all electrons, though each metal had only two or three gases. No larger cell was tried, and no second code has repeated a film.", "lab_check": "Against hydroxyls' measured O 1s shifts in eight crystalline hydroxides and oxyhydroxides, r²SCAN's were 14% (0.16 eV) off on average, mostly too small, which passes our bar of 25%. LAK's and HSE06's were 12% off. In amorphous InGaZnO₄, ZnGa₂O₄ and ZnAl₂O₄, seven separations of O 1s from a metal's line, less the same in that metal's own oxide, were 92% (0.23 eV) off in r²SCAN, which misses that bar, though the sources themselves scatter by 0.1 to 0.3 eV. The shifts of metal–metal bonds in GaSe and InSe had the right sign and were 33% too small, but are too few for a test. No shift at a vacancy or a hydride was checked.", "series": "XPS shifts: single H atoms in oxygen vacancies in amorphous InGaZnO₄ of low density (4.75 g/cm³)", "cell": {"name": "cell 6, site 102", "atoms_with_no_defect": "In24 Ga24 Zn24 O96", "side_Å": 13.84, "film's_density_g/cm³": 4.75}, "charge": "+1", "hydrogen_is": "H on metal", "metals_about_the_vacant_site_in_the_perfect_film": "In2GaZn", "atoms_within_4_Å_of_the_defect_or_described_below,_by_their_numbers_in_this_cell,_xyz_in_Å": "the vacant site: -0.46 -0.55 0.00; H 167: 0.00 0.00 0.00; Ga 34: 1.33 0.41 -0.79; Zn 54: -1.17 0.72 1.49; O 75: -1.90 1.60 -0.17; In 15: -2.36 -1.94 -1.13; In 1: -0.42 -2.30 1.99; O 72: 0.12 -0.28 2.68; O 120: 2.79 0.30 0.36; O 130: 1.85 -0.95 -1.93; O 141: -1.97 -2.87 0.70; O 110: 1.50 -2.23 1.30; O 139: 1.41 2.02 -1.64; O 77: -0.88 -2.27 -2.57; In 11: 2.18 -0.37 2.29; Ga 40: -2.14 1.44 -1.97; O 154: -2.81 -0.28 -2.29; O 107: -2.72 0.18 2.61; Zn 65: 2.57 -2.41 -0.28; O 122: -1.24 2.58 2.31; O 78: -4.15 -1.31 0.11; O 73: -0.93 1.32 -3.41; In 4: -1.40 3.59 0.40; O 153: 2.30 1.79 2.60; Zn 63: 0.71 2.91 2.57; In 8: 1.05 -2.69 -3.00", "about_this_form": ["A wider search in r²SCAN has since found a lower form at this site and charge."], "atoms": [{"line": "O 1s of atom 141", "is": "the most changed O within 4 Å", "neighbours_(and_how_many_O_each_metal_has)": "Zn at 1.93 Å (3 O), In at 2.09 Å (4 O), In at 2.09 Å (5 O)", "from_the_defect_Å": 2.86, "in_the_perfect_film": "Zn at 1.90 Å (3 O), In at 2.10 Å (5 O), In at 2.10 Å (6 O)", "moved_from_there_Å": 0.2, "initial-state_shift_in_r²SCAN_eV": 0.73, "of_which_the_change_from_the_perfect_film_eV": 0.76, "shift_with_the_hole_eV": {"r²SCAN": 0.55, "LAK": 0.56, "HSE06": 0.61}}, {"line": "Ga 2p of atom 34", "is": "the nearest metal to an H on metal", "neighbours": "O at 1.83, 1.85 and 1.86 Å; H at 1.60 Å; nearest metal Zn at 3.12 Å", "from_the_defect_Å": 1.6, "in_the_perfect_film": "O at 1.85, 1.85, 1.88 and 1.88 Å; nearest metal Zn at 3.20 Å", "moved_from_there_Å": 0.32, "initial-state_shift_in_r²SCAN_eV": 0.15, "of_which_the_change_from_the_perfect_film_eV": 0.08, "shift_with_the_hole_eV": {"r²SCAN": -0.1, "LAK": -0.08, "HSE06": -0.09}}], "other_atoms_within_4_Å": {"columns": "the atom (and its neighbours), its distance from the defect in Å, its initial-state shift in r²SCAN, and the change in that from the perfect film, in eV", "rows": ["Zn 54 (4 O and 1 H, was 5 O) 2.03 0.38 0.66", "O 75 (InGaZn) 2.49 -0.25 0.33", "In 15 (5 O, was 6 O) 2.61 0.26 0.47", "In 1 (4 O, was 5 O) 2.65 0.55 0.57", "O 72 (In2Zn2) 2.70 0.07 0.59", "O 120 (InGa2) 2.83 -0.03 -0.09", "O 130 (In2GaZn) 2.84 0.09 0.12", "O 110 (In2Zn) 2.90 -0.23 0.35", "O 139 (InGaZn) 2.96 -0.08 0.07", "O 77 (In3) 3.12 0.17 0.25", "In 11 (5 O) 3.18 -0.24 0.20", "Ga 40 (4 O) 3.24 -0.10 0.13", "O 154 (In2Ga, was In3Ga) 3.29 -0.18 0.07", "O 107 (InZn3) 3.53 0.01 0.24", "Zn 65 (4 O) 3.54 -0.10 -0.16", "O 122 (In2Zn2) 3.68 -0.07 0.12", "O 78 (In2Zn2) 3.77 0.21 0.41", "O 73 (InGaZn2) 3.78 0.10 0.07", "In 4 (5 O) 3.88 -0.15 0.12", "O 153 (InGaZn) 3.91 -0.26 0.02", "Zn 63 (4 O) 3.95 -0.15 0.08", "In 8 (5 O) 3.98 0.25 0.09"]}, "initial-state_shifts_in_r²SCAN_of_the_cell's_95_O": {"mean_change_from_the_perfect_film_of_the_14_within_4_Å_eV": 0.24, "greatest_eV": {"here": 0.94, "at_the_same_sites_in_the_perfect_film": 1.05}, "number_over_+0.8_eV": {"here": 2, "at_the_same_sites_in_the_perfect_film": 2}}, "rough_addition_to_the_shifts_beside_the_defect_if_it_were_alone,_with_no_background_or_free_carriers,_as_a_point_charge_in_the_film's_calculated_static_permittivity_eV": 0.3, "mean_seconds_for_one_hole_on_16_vCPUs,_with_the_last_two_starting_from_r²SCAN's_orbitals": {"the start in PBEsol": 286, "r²SCAN": 498, "LAK": 593, "HSE06": 2950}, "run_times": ["r²SCAN ground state, with core levels and field gradients, in VASP, 2 runs (168 atoms): 699 to 1,453 s each on 16 vCPUs (Intel Xeon).", "single points with a core hole in r²SCAN, then LAK, then HSE06, in VASP, 2 runs (168 atoms): 4,008 to 4,650 s each on 16 vCPUs (AMD EPYC).", "LAK ground state, with core levels and field gradients, in VASP (168 atoms): 1,311 s on 16 vCPUs (AMD EPYC).", "HSE06 ground state, with core levels and field gradients, in VASP (168 atoms): 3,719 s on 16 vCPUs (AMD EPYC)."]}